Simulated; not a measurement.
{"subject": "Diffusion of Si along the coincidence interface of Rh(111) with bcc Ta(110)", "series": ["Solutes and the host's own atoms diffusing along the coincidence interface of Rh(111) with bcc Ta(110), in which the moving element changes", "Diffusion of Si along interfaces of Rh (fcc), in which the liner or cap changes"], "method": "Plane-wave PAW r²SCAN, at a cutoff of 450 eV, with no spin–orbit coupling, zero-point energy, tunnelling or entropy. The periodic cell has 124 sites and one defect, 8.1 Å from its images. Its size is fixed, as are the atoms at its second interface, 15.5 Å away through the Rh and 9.4 Å on the other side. The perfect crystal's cell has 108 sites, and meshes that are about as dense. A learned potential proposed the defect's forms and the hops between them, some of several atoms at once, from 4.5 Å into the Rh, where heights are negative, to 1.0 Å beyond the interface. The guest wasn't tried on the sites of the Ta or inside that, where it may lie lower. An optimiser of ours then relaxed on r²SCAN's forces the forms that might be lowest, and the forms and saddles of the lowest routes, aiming at 0.03 eV/Å, on 5 k-points and with a Gaussian smearing of 0.25 eV. Those runs had no spin. It passed by those of the host's hops that the potential, corrected by the case's DFT results, put about 0.3 eV or more under their route's top. Hops in which atoms pass from site to site in a ring round the cell were left out. Each relaxed hop was traced from end to end, in steps that move no atom by more than about 1 Å, so a short one may have no points but its ends and its top. No frequencies were calculated. Each energy is a single point on 32 k-points, with a search for lower electronic states, extrapolated from a smearing of 0.15 eV. There the program solves a few k-points and interpolates to the rest, and the search's trials take a coarser mesh. The other methods are such single points on r²SCAN's deciding structures, on 32 k-points, scaled to their own volume of Rh: PBEsol (360 eV, lengths × 0.9943) and RPBE (360 eV, lengths × 1.0142). Lengths, charges and moments are r²SCAN's. A route is a chain of hops that carries Si on without end, at least partly along the named direction, and its migration barrier is its highest point over that defect's lowest form. A guest and its vacancy or extra atom travel together, within about half the cell's width, so routes on which they part are left out. Each activation energy counts from the lowest state in its own cell, so where the interface binds the mover it can have a higher one than the crystal and still carry more. An activation energy adds the cost of forming that defect from the lowest state of Si in the same cell, with the host's atoms taken from or given to the perfect crystal.", "known_errors": "In random cases without a gap, a second search, twice as hard and on another potential, changed the easiest direction's value by 0.03 eV on average (2% of the mean value), and by over 0.1 eV in 4 of 32, and the other direction's by 0.02 eV on average (1% of the mean value), and by over 0.1 eV in 3 of 32. In tests, mostly of metals' grain boundaries, a new search in a cell of about twice the area changed the easiest direction's value by 0.15 eV on average (8% of the mean value), and by over 0.1 eV in 7 of 12, and the other direction's by 0.13 eV on average (6% of the mean value), and by over 0.1 eV in 3 of 11. One ordered boundary or interface at 0 K isn't a real one, which is more disordered and has many routes.", "lab_check": "This sort missed its lab check, of activation energies along wires' interfaces. Differences between liners or caps were off by 0.39 eV, or 128% of their measured size. Real liners and caps are often amorphous, and ours are crystals.", "clean_interface": {"method": "r²SCAN", "surface_cells_of_wire_and_partner": [6, 5], "angle_between_their_shortest_lattice_vectors_deg": 19.5, "wire_strain_percent": 0, "partner_principal_strains_percent": [-0.4, -2.4], "wire_thickness_A": 15.5, "partner_thickness_A": 9.3, "wire_atoms_in_a_full_layer": 12, "wire_atoms_added_at_the_interface": 0, "wires_outer_layers": [{"atoms": 12, "spacing_from_the_partners_first_layer_A": 2.26}], "pairs_across_the_interface": {"Rh-Ta": {"shortest_A": 2.46, "within_3.74_A": {"pairs_per_nm2": 56.0, "mean_A": 2.99}}}, "work_of_separation_J_m2": 5.4, "work_of_parting_one_layer_within_the_wire_J_m2": 3.47, "found_by": "learned potentials' searches over translations and the number of the wire's atoms, with the lowest forms relaxed in r²SCAN. The orientation and termination were chosen, and the interface was kept sharp."}, "doubts": ["Some of these results are doubtful; see the notes after them."], "in_the_perfect_crystal": [{"defect": "Si on a site", "searched": {"PET-MAD": {"starts": 5, "forms": 1}, "r²SCAN": {"forms": 1}}, "forms": [{"form": "A", "Si": {"neighbours_A": {"Rh": [2.66, 2.66, 2.66, 2.66, 2.66, 2.66, 2.66, 2.66, 2.66, 2.66, 2.66, 2.66]}, "next_atom_beyond_those_A": 3.8, "Voronoi_volume_A3": 13.3, "from_the_nearest_Rh_site_A": 0.0, "Bader_charge_e": 0.66}, "over_the_lowest_form_eV": {"r²SCAN": 0.0}}], "lowest_form_over_the_lowest_state_of_Si_here_eV": {"r²SCAN": 0.0, "PBEsol": 0.0, "RPBE": 0.0}}, {"defect": "Si in place of Rh, with one Rh vacancy", "searched": {"PET-MAD": {"starts": 20, "forms": 5, "paths": 9}, "r²SCAN": {"forms": 1, "paths": 2}}, "forms": [{"form": "A", "Si": {"neighbours_A": {"Rh": [2.6, 2.6, 2.6, 2.6, 2.66, 2.66, 2.68, 2.68, 2.68, 2.68, 2.69]}, "next_atom_beyond_those_A": 3.75, "Voronoi_volume_A3": 14.1, "from_the_nearest_Rh_site_A": 0.04, "Bader_charge_e": 0.65}, "emptiest_Rh_site_before_it_was_emptied": {"neighbours_A": {"Rh": [2.69, 2.69, 2.69, 2.69, 2.69, 2.69, 2.69, 2.69, 2.69, 2.69, 2.69, 2.69]}, "next_atom_beyond_those_A": 3.8, "Voronoi_volume_A3": 13.7}, "nearest_atom_to_that_site_now_A": 2.61, "Si_to_that_A": 2.65, "over_the_lowest_form_eV": {"r²SCAN": 0.0}}], "lowest_form_over_the_lowest_state_of_Si_here_eV": {"r²SCAN": 1.71, "PBEsol": 1.93, "RPBE": 1.59}, "main_hops": [{"hop": 1, "between_forms": ["A", "A"], "atoms_that_move_A": [["Si", 2.61]], "Si_at_the_top": {"neighbours_A": {"Rh": [2.32, 2.32, 2.32, 2.32]}, "next_atom_beyond_those_A": 2.96, "Voronoi_volume_A3": 16.3, "Bader_charge_e": 1.23}, "top_over_its_two_ends_eV": {"r²SCAN": [0.42, 0.42]}, "top_over_the_lowest_form_eV": {"r²SCAN": 0.42}}, {"hop": 2, "between_forms": ["A", "A"], "atoms_that_move_A": [["Rh", 2.55]], "Rh_at_the_top": {"neighbours_A": {"Si": [2.28], "Rh": [2.44, 2.51, 2.71, 2.71, 2.72]}, "next_atom_beyond_those_A": 3.19, "Voronoi_volume_A3": 17.2, "Bader_charge_e": -0.29}, "top_over_its_two_ends_eV": {"r²SCAN": [1.15, 1.15]}, "top_over_the_lowest_form_eV": {"r²SCAN": 1.15}}], "lowest_route_in_any_direction": {"hops_in_a_repeat": 4, "repeat_A": 2.69, "highest_hop": 2, "migration_barrier_eV": {"r²SCAN": 1.15, "PBEsol": 1.31, "RPBE": 1.03}}}, {"defect": "Si as an interstitial, or on a site beside an interstitial Rh atom", "not_calculated": "The learned potential put this defect's forms, and any routes that it found, over 1 eV above another's."}], "at_the_interface": [{"defect": "Si on a site", "searched": {"PET-MAD": {"starts": 28, "forms": 12}, "r²SCAN": {"forms": 8}}, "forms": [{"form": "A", "Si": {"height_A": -3.46, "neighbours_A": {"Rh": [2.56, 2.57, 2.6, 2.6, 2.64, 2.65, 2.66, 2.66, 2.71, 2.75, 2.78, 2.9]}, "next_atom_beyond_those_A": 3.69, "Voronoi_volume_A3": 13.4, "from_the_nearest_Rh_site_A": 0.08, "Bader_charge_e": 0.65}, "over_the_lowest_form_eV": {"r²SCAN": 0.0}}, {"form": "B", "Si": {"height_A": -1.59, "neighbours_A": {"Rh": [2.37, 2.4, 2.41, 2.52, 2.6, 2.63, 2.73, 2.76, 2.82], "Ta": [2.59]}, "next_atom_beyond_those_A": 3.55, "Voronoi_volume_A3": 12.9, "from_the_nearest_Rh_site_A": 0.44, "Bader_charge_e": 0.62}, "over_the_lowest_form_eV": {"r²SCAN": 0.07}}], "lowest_form_over_the_lowest_state_of_Si_here_eV": {"r²SCAN": 0.0, "PBEsol": 0.0, "RPBE": 0.0}}, {"defect": "Si in place of Rh, with one Rh vacancy", "searched": {"PET-MAD": {"starts": 292, "forms": 193, "paths": 605}, "r²SCAN": {"forms": 40, "paths": 25, "further_tops_looked_at": 43}}, "forms": [{"form": "A", "Si": {"height_A": -1.52, "neighbours_A": {"Rh": [2.37, 2.39, 2.42, 2.44, 2.46, 2.48, 2.51, 2.62], "Ta": [2.73]}, "next_atom_beyond_those_A": 3.38, "Voronoi_volume_A3": 12.3, "from_the_nearest_Rh_site_A": 0.4, "Bader_charge_e": 0.82}, "emptiest_Rh_site_before_it_was_emptied": {"height_A": -1.12, "neighbours_A": {"Rh": [2.55, 2.63, 2.64, 2.71, 2.74, 2.74, 2.75, 2.77, 2.78], "Ta": [2.58, 2.88, 2.98]}, "next_atom_beyond_those_A": 3.79, "Voronoi_volume_A3": 14.2}, "nearest_atom_to_that_site_now_A": 1.38, "Si_to_that_A": 2.92, "host_atoms_well_off_their_sites": 2, "over_the_lowest_form_eV": {"r²SCAN": 0.0}}, {"form": "B", "Si": {"height_A": -1.51, "neighbours_A": {"Rh": [2.4, 2.41, 2.44, 2.46, 2.46, 2.5, 2.55, 2.55], "Ta": [2.76]}, "next_atom_beyond_those_A": 3.48, "Voronoi_volume_A3": 12.6, "from_the_nearest_Rh_site_A": 0.45, "Bader_charge_e": 0.75}, "emptiest_Rh_site_before_it_was_emptied": {"height_A": -1.17, "neighbours_A": {"Ta": [2.48, 3.02], "Rh": [2.55, 2.66, 2.69, 2.69, 2.7, 2.72, 2.72, 2.74, 2.76]}, "next_atom_beyond_those_A": 3.37, "Voronoi_volume_A3": 14.3}, "nearest_atom_to_that_site_now_A": 1.71, "Si_to_that_A": 2.72, "host_atoms_well_off_their_sites": 1, "over_the_lowest_form_eV": {"r²SCAN": 0.02}}, {"form": "C", "Si": {"height_A": -1.46, "neighbours_A": {"Rh": [2.35, 2.39, 2.41, 2.49, 2.51, 2.53, 2.56, 2.56], "Ta": [2.77]}, "next_atom_beyond_those_A": 3.47, "Voronoi_volume_A3": 12.7, "from_the_nearest_Rh_site_A": 0.42, "Bader_charge_e": 0.8}, "emptiest_Rh_site_before_it_was_emptied": {"height_A": -1.2, "neighbours_A": {"Ta": [2.46, 3.13], "Rh": [2.62, 2.66, 2.66, 2.67, 2.67, 2.7, 2.71, 2.72, 2.75]}, "next_atom_beyond_those_A": 3.63, "Voronoi_volume_A3": 14.3}, "nearest_atom_to_that_site_now_A": 1.52, "Si_to_that_A": 2.79, "host_atoms_well_off_their_sites": 1, "over_the_lowest_form_eV": {"r²SCAN": 0.04}}, {"form": "D", "Si": {"height_A": -1.59, "neighbours_A": {"Rh": [2.36, 2.36, 2.38, 2.4, 2.43, 2.46, 2.55], "Ta": [2.68]}, "next_atom_beyond_those_A": 3.27, "Voronoi_volume_A3": 12.6, "from_the_nearest_Rh_site_A": 0.41, "Bader_charge_e": 0.9}, "emptiest_Rh_site_before_it_was_emptied": {"height_A": -1.17, "neighbours_A": {"Ta": [2.48, 3.02], "Rh": [2.55, 2.66, 2.69, 2.69, 2.7, 2.72, 2.72, 2.74, 2.76]}, "next_atom_beyond_those_A": 3.37, "Voronoi_volume_A3": 14.3}, "nearest_atom_to_that_site_now_A": 1.6, "Si_to_that_A": 2.76, "host_atoms_well_off_their_sites": 2, "over_the_lowest_form_eV": {"r²SCAN": 0.13}}, {"form": "E", "Si": {"height_A": -3.5, "neighbours_A": {"Rh": [2.53, 2.55, 2.56, 2.57, 2.59, 2.61, 2.68, 2.69, 2.7, 2.78, 2.79]}, "next_atom_beyond_those_A": 3.61, "Voronoi_volume_A3": 13.6, "from_the_nearest_Rh_site_A": 0.12, "Bader_charge_e": 0.66}, "emptiest_Rh_site_before_it_was_emptied": {"height_A": -1.17, "neighbours_A": {"Ta": [2.48, 3.02], "Rh": [2.55, 2.66, 2.69, 2.69, 2.7, 2.72, 2.72, 2.74, 2.76]}, "next_atom_beyond_those_A": 3.37, "Voronoi_volume_A3": 14.3}, "nearest_atom_to_that_site_now_A": 1.66, "Si_to_that_A": 4.72, "host_atoms_well_off_their_sites": 1, "over_the_lowest_form_eV": {"r²SCAN": 0.42}}, {"form": "F", "Si": {"height_A": -1.39, "neighbours_A": {"Rh": [2.38, 2.39, 2.43, 2.44, 2.49, 2.55, 2.62, 2.73], "Ta": [2.83]}, "next_atom_beyond_those_A": 3.17, "Voronoi_volume_A3": 13.0, "from_the_nearest_Rh_site_A": 0.41, "Bader_charge_e": 0.77}, "emptiest_Rh_site_before_it_was_emptied": {"height_A": -1.12, "neighbours_A": {"Rh": [2.55, 2.63, 2.64, 2.71, 2.74, 2.74, 2.75, 2.77, 2.78], "Ta": [2.58, 2.88, 2.98]}, "next_atom_beyond_those_A": 3.79, "Voronoi_volume_A3": 14.2}, "nearest_atom_to_that_site_now_A": 1.71, "Si_to_that_A": 3.04, "host_atoms_well_off_their_sites": 2, "over_the_lowest_form_eV": {"r²SCAN": 0.43}}, {"form": "G", "Si": {"height_A": -1.6, "neighbours_A": {"Rh": [2.29, 2.38, 2.4, 2.42, 2.48, 2.56, 2.6, 2.62], "Ta": [2.61]}, "next_atom_beyond_those_A": 3.33, "Voronoi_volume_A3": 12.1, "from_the_nearest_Rh_site_A": 0.65, "Bader_charge_e": 0.85}, "emptiest_Rh_site_before_it_was_emptied": {"height_A": -1.1, "neighbours_A": {"Ta": [2.52, 2.99, 3.14], "Rh": [2.61, 2.64, 2.67, 2.72, 2.73, 2.73, 2.76, 2.77, 2.79]}, "next_atom_beyond_those_A": 3.52, "Voronoi_volume_A3": 14.5}, "nearest_atom_to_that_site_now_A": 2.26, "Si_to_that_A": 3.23, "over_the_lowest_form_eV": {"r²SCAN": 0.59}}, {"form": "H", "Si": {"height_A": -1.68, "neighbours_A": {"Rh": [2.32, 2.37, 2.38, 2.64, 2.65, 2.68, 2.8, 2.88], "Ta": [2.66]}, "next_atom_beyond_those_A": 3.5, "Voronoi_volume_A3": 14.7, "from_the_nearest_Rh_site_A": 0.56, "Bader_charge_e": 0.75}, "emptiest_Rh_site_before_it_was_emptied": {"height_A": -3.39, "neighbours_A": {"Rh": [2.66, 2.66, 2.67, 2.67, 2.69, 2.69, 2.69, 2.7, 2.7, 2.72, 2.72, 2.74]}, "next_atom_beyond_those_A": 3.77, "Voronoi_volume_A3": 13.8}, "nearest_atom_to_that_site_now_A": 2.33, "Si_to_that_A": 2.33, "over_the_lowest_form_eV": {"r²SCAN": 0.68}}, {"form": "I", "Si": {"height_A": -1.37, "neighbours_A": {"Rh": [2.46, 2.46, 2.47, 2.47, 2.48, 2.76, 2.88, 2.9], "Ta": [2.85, 2.96, 3.11]}, "next_atom_beyond_those_A": 3.59, "Voronoi_volume_A3": 14.5, "from_the_nearest_Rh_site_A": 0.27, "Bader_charge_e": 0.53}, "emptiest_Rh_site_before_it_was_emptied": {"height_A": -3.37, "neighbours_A": {"Rh": [2.66, 2.67, 2.67, 2.68, 2.69, 2.69, 2.69, 2.7, 2.7, 2.74, 2.76, 2.77]}, "next_atom_beyond_those_A": 3.76, "Voronoi_volume_A3": 13.9}, "nearest_atom_to_that_site_now_A": 2.54, "Si_to_that_A": 2.59, "over_the_lowest_form_eV": {"r²SCAN": 0.7}}], "main_hops": [{"hop": 1, "between_forms": ["H", "D"], "atoms_that_move_A": [["Rh", 2.88], ["Si", 2.67], ["Rh", 0.95]], "Si_at_the_top": {"height_A": -1.38, "neighbours_A": {"Rh": [2.36, 2.37, 2.39, 2.55, 2.56, 2.56, 2.84, 2.86], "Ta": [2.74]}, "next_atom_beyond_those_A": 3.0, "Voronoi_volume_A3": 13.3, "Bader_charge_e": 0.67}, "top_over_its_two_ends_eV": {"r²SCAN": [0.54, 1.09]}, "top_over_the_lowest_form_eV": {"r²SCAN": 1.22}}, {"hop": 2, "between_forms": ["A", "G"], "atoms_that_move_A": [["Rh", 2.77], ["Rh", 2.35], ["Rh", 2.14], ["Rh", 1.29], ["Rh", 1.05]], "Rh_at_the_top": {"height_A": -0.98, "neighbours_A": {"Si": [2.32], "Rh": [2.53, 2.66, 2.83], "Ta": [2.55, 2.65, 2.7]}, "next_atom_beyond_those_A": 3.18, "Voronoi_volume_A3": 16.6, "Bader_charge_e": -0.82}, "top_over_its_two_ends_eV": {"r²SCAN": [1.34, 0.75]}, "top_over_the_lowest_form_eV": {"r²SCAN": 1.34}}, {"hop": 3, "between_forms": ["H", "E"], "atoms_that_move_A": [["Rh", 2.76], ["Si", 2.38], ["Rh", 1.62]], "Si_at_the_top": {"height_A": -3.57, "neighbours_A": {"Rh": [2.4, 2.48, 2.49, 2.53, 2.56, 2.58, 2.63, 2.71, 2.79, 2.82, 2.84]}, "next_atom_beyond_those_A": 3.59, "Voronoi_volume_A3": 13.0, "Bader_charge_e": 0.79}, "top_over_its_two_ends_eV": {"r²SCAN": [0.78, 1.04]}, "top_over_the_lowest_form_eV": {"r²SCAN": 1.46}}, {"hop": 4, "between_forms": ["one that isn't listed", "one that isn't listed"], "atoms_that_move_A": [["Rh", 2.97]], "Rh_at_the_top": {"height_A": -2.27, "neighbours_A": {"Si": [2.37], "Rh": [2.5, 2.5, 2.54, 2.72, 2.78, 2.89, 2.91], "Ta": [2.75]}, "next_atom_beyond_those_A": 3.4, "Voronoi_volume_A3": 15.7, "Bader_charge_e": -0.3}, "top_over_the_lowest_form_eV": {"r²SCAN": 1.58}}, {"hop": 5, "between_forms": ["one that isn't listed", "one that isn't listed"], "atoms_that_move_A": [["Rh", 2.61], ["Rh", 2.5], ["Rh", 0.97], ["Rh", 0.86]], "Rh_at_the_top": {"height_A": -2.16, "neighbours_A": {"Si": [2.35], "Rh": [2.51, 2.54, 2.63, 2.77, 2.8, 3.01, 3.02], "Ta": [2.61]}, "next_atom_beyond_those_A": 3.4, "Voronoi_volume_A3": 15.8, "Bader_charge_e": -0.43}, "top_over_the_lowest_form_eV": {"r²SCAN": 1.61}}, {"hop": 6, "between_forms": ["I", "F"], "atoms_that_move_A": [["Rh", 2.55], ["Rh", 1.79], ["Rh", 0.99], ["Rh", 0.81]], "Rh_at_the_top": {"height_A": -2.14, "neighbours_A": {"Si": [2.37], "Rh": [2.51, 2.54, 2.64, 2.76, 2.78, 3.04, 3.04], "Ta": [2.62]}, "next_atom_beyond_those_A": 3.39, "Voronoi_volume_A3": 16.0, "Bader_charge_e": -0.39}, "top_over_its_two_ends_eV": {"r²SCAN": [0.92, 1.18]}, "top_over_the_lowest_form_eV": {"r²SCAN": 1.62}}], "lowest_route_along_[-101]": {"hops_in_a_repeat": 8, "repeat_A": {"[-101]": 5.38, "[1-21]": 0.0}, "highest_hop": 2, "migration_barrier_eV": {"r²SCAN": 1.34, "PBEsol": 1.3, "RPBE": 1.23}}, "lowest_route_along_[1-21]": {"hops_in_a_repeat": 17, "repeat_A": {"[-101]": 1.34, "[1-21]": 6.98}, "highest_hop": 6, "migration_barrier_eV": {"r²SCAN": 1.62, "PBEsol": 1.6, "RPBE": 1.51}}}, {"defect": "Si as an interstitial, or on a site beside an interstitial Rh atom", "not_calculated": "The learned potential put this defect's forms, and any routes that it found, over 1 eV above another's."}], "result": {"in the perfect crystal": {"carried_in_r²SCAN_by": "Si in place of Rh, with one Rh vacancy", "activation_energy_eV": {"r²SCAN": 2.86, "PBEsol": 3.24, "RPBE": 2.62}}, "along [-101]": {"carried_in_r²SCAN_by": "Si in place of Rh, with one Rh vacancy", "activation_energy_eV": {"r²SCAN": 2.45, "PBEsol": 2.65, "RPBE": 2.26}}, "along [1-21]": {"carried_in_r²SCAN_by": "Si in place of Rh, with one Rh vacancy", "activation_energy_eV": {"r²SCAN": 2.72, "PBEsol": 2.94, "RPBE": 2.54}}, "segregation_energy_eV_negative_if_bound": {"r²SCAN": -0.07, "PBEsol": -0.1, "RPBE": -0.09}, "easiest_top_over_the_lowest_state_in_the_perfect_crystal_eV": {"r²SCAN": 2.37, "PBEsol": 2.55, "RPBE": 2.17}, "easiest_direction_less_the_perfect_crystal_eV": {"r²SCAN": -0.41, "PBEsol": -0.59, "RPBE": -0.36}, "agreement": "The methods agree on the sign. In r²SCAN, PBEsol and RPBE the activation energy is lower along the interface. They span 0.23 eV, or 39% of the largest.", "with_the_segregation_energy_counted": {"about": "That difference plus the segregation energy is the change in the activation energy of the flux of Si, while it's dilute and in equilibrium with the perfect crystal. A strongly bound one soon fills its sites, and then gains less.", "easiest_direction_less_the_perfect_crystal_eV": {"r²SCAN": -0.48, "PBEsol": -0.69, "RPBE": -0.45}, "agreement": "The methods agree on the sign. In r²SCAN, PBEsol and RPBE that flux has a lower activation energy along the interface. They span 0.24 eV, or 35% of the largest."}, "log10_rates": {"about": "The common logarithm of (kT/h) exp(−E/kT), per second, with that activation energy as E. The prefactor is assumed, and entropies and correlation are left out, so it may be off by a few powers of ten.", "at_100_C": {"easiest direction": {"r²SCAN": -20.2, "PBEsol": -22.9, "RPBE": -17.6, "spread": 5.3}, "perfect crystal": {"r²SCAN": -25.7, "PBEsol": -30.9, "RPBE": -22.5, "spread": 8.4}}, "at_400_C": {"easiest direction": {"r²SCAN": -5.2, "PBEsol": -6.7, "RPBE": -3.8, "spread": 2.9}, "perfect crystal": {"r²SCAN": -8.3, "PBEsol": -11.1, "RPBE": -6.5, "spread": 4.6}}}}, "structures": {"of": "Si in place of Rh, with one Rh vacancy, at the interface, relaxed in r²SCAN", "cell_A": [[-4.0309, 6.9817, 0.0], [-6.7181, -6.9817, 0.0], [-1.6862, 0.5122, 24.852]], "interface_at_z_A": 12.43, "symbols": "Ta Ta Ta Ta Ta Ta Ta Ta Ta Ta Rh Rh Rh Rh Rh Rh Rh Rh Rh Rh Rh Rh Ta Ta Ta Ta Ta Ta Ta Ta Ta Ta Ta Ta Ta Ta Ta Ta Ta Ta Ta Ta Ta Ta Ta Ta Ta Ta Ta Ta Ta Ta Rh Rh Rh Rh Rh Rh Rh Rh Rh Rh Rh Rh Rh Rh Rh Rh Rh Rh Rh Rh Rh Rh Rh Rh Rh Rh Rh Rh Rh Rh Rh Rh Rh Rh Rh Rh Rh Rh Rh Rh Rh Rh Rh Rh Rh Rh Rh Rh Rh Rh Rh Rh Rh Rh Rh Rh Rh Rh Rh Rh Rh Rh Rh Rh Rh Rh Rh Rh Rh Rh Si", "lowest_form_A": [[-5.62, 4.93, 20.62], [-2.61, 3.49, 20.65], [-4.97, 2.07, 20.65], [-2.05, 0.76, 20.64], [-3.1, 6.23, 20.65], [-0.24, 4.93, 20.62], [2.76, 3.49, 20.65], [0.41, 2.07, 20.65], [3.33, 0.76, 20.64], [2.27, 6.23, 20.65], [-6.14, 2.27, 22.87], [-1.98, 4.61, 22.89], [-3.42, 6.97, 22.97], [-4.62, 4.54, 22.84], [-0.7, 6.81, 22.94], [-3.37, 2.2, 22.88], [-0.76, 2.27, 22.87], [3.39, 4.61, 22.89], [1.96, 6.97, 22.97], [0.76, 4.54, 22.84], [4.68, 6.81, 22.94], [2.01, 2.2, 22.88], [-4.63, 6.82, 13.54], [-1.7, 5.4, 13.57], [-4.12, 4.06, 13.59], [-1.2, 2.57, 13.34], [-3.65, 1.28, 13.66], [-3.18, 6.2, 15.9], [-5.6, 4.81, 15.91], [-2.61, 3.4, 15.87], [-5.07, 2.04, 15.95], [-2.08, 0.61, 15.91], [-1.68, 5.55, 18.26], [-4.1, 4.15, 18.26], [-1.12, 2.74, 18.26], [-3.55, 1.37, 18.28], [-4.62, 6.94, 18.27], [0.63, 6.93, 13.44], [3.62, 5.52, 13.47], [1.17, 4.1, 13.58], [4.2, 2.77, 13.52], [1.83, 1.31, 13.5], [2.17, 6.22, 15.89], [-0.22, 4.82, 15.93], [2.72, 3.43, 15.9], [0.32, 2.02, 15.86], [3.26, 0.64, 15.9], [3.69, 5.56, 18.27], [1.26, 4.16, 18.25], [4.24, 2.76, 18.28], [1.82, 1.37, 18.26], [0.74, 6.96, 18.28], [-3.04, 1.0, 0.32], [-4.35, 3.31, 0.28], [-0.35, 5.65, 0.32], [-1.65, 3.29, 0.3], [-3.01, 5.62, 0.31], [-0.33, 0.96, 0.3], [-1.67, 0.22, 2.5], [-3.0, 2.55, 2.49], [-4.36, 4.87, 2.5], [-0.31, 2.54, 2.49], [-1.66, 4.87, 2.5], [-4.35, 0.22, 2.5], [-4.34, 6.44, 4.7], [-1.65, 1.79, 4.68], [-3.0, 4.11, 4.68], [-4.34, 1.78, 4.68], [-0.31, 4.11, 4.69], [-1.65, 6.43, 4.68], [-2.99, 5.67, 6.87], [-0.31, 1.03, 6.87], [-1.66, 3.35, 6.88], [-2.99, 1.03, 6.88], [-4.33, 3.32, 6.87], [-0.29, 5.66, 6.89], [-1.63, 4.92, 9.06], [-4.32, 0.33, 9.11], [-0.32, 2.65, 9.08], [-0.28, 7.2, 9.04], [-2.98, 2.58, 9.14], [-4.34, 4.88, 9.04], [-0.25, 4.35, 11.42], [-1.68, 6.6, 11.32], [-4.4, 2.08, 11.42], [-2.87, 4.19, 11.32], [2.34, 1.0, 0.32], [1.03, 3.31, 0.28], [5.02, 5.65, 0.32], [3.73, 3.29, 0.31], [2.36, 5.61, 0.31], [5.04, 0.96, 0.3], [3.71, 0.22, 2.5], [2.37, 2.56, 2.5], [1.03, 4.87, 2.5], [5.06, 2.54, 2.5], [3.71, 4.87, 2.5], [1.02, 0.22, 2.5], [1.04, 6.44, 4.7], [3.73, 1.79, 4.7], [2.38, 4.11, 4.71], [1.04, 1.79, 4.7], [5.06, 4.11, 4.71], [3.72, 6.43, 4.69], [2.38, 5.69, 6.92], [5.08, 1.02, 6.9], [3.72, 3.36, 6.92], [2.4, 1.02, 6.86], [1.04, 3.35, 6.91], [5.06, 5.67, 6.89], [3.7, 4.92, 9.12], [1.04, 0.29, 9.02], [5.04, 2.61, 9.1], [5.08, 7.25, 9.04], [2.37, 2.54, 9.12], [1.08, 4.93, 9.17], [5.11, 4.53, 11.43], [4.5, 7.41, 11.57], [0.45, 1.67, 11.39], [1.97, 6.29, 11.45], [3.82, 1.64, 11.25], [2.47, 3.76, 11.45], [-4.09, 6.31, 10.91]], "top_of_the_easiest_route_A": [[-5.62, 4.93, 20.62], [-2.61, 3.49, 20.65], [-4.97, 2.07, 20.65], [-2.05, 0.76, 20.64], [-3.1, 6.23, 20.65], [-0.24, 4.93, 20.62], [2.76, 3.49, 20.65], [0.41, 2.07, 20.65], [3.33, 0.76, 20.64], [2.27, 6.23, 20.65], [-6.14, 2.27, 22.87], [-1.98, 4.61, 22.89], [-3.42, 6.97, 22.97], [-4.62, 4.54, 22.84], [-0.7, 6.81, 22.94], [-3.37, 2.2, 22.88], [-0.76, 2.27, 22.87], [3.39, 4.61, 22.89], [1.96, 6.97, 22.97], [0.76, 4.54, 22.84], [4.68, 6.81, 22.94], [2.01, 2.2, 22.88], [-4.55, 7.2, 13.53], [-1.6, 5.86, 13.13], [-4.04, 4.36, 13.53], [-1.14, 3.02, 13.56], [-3.41, 1.49, 13.56], [-3.08, 6.43, 15.82], [-5.49, 4.99, 15.93], [-2.59, 3.61, 15.92], [-4.96, 2.19, 15.95], [-2.0, 0.81, 15.92], [-1.66, 5.66, 18.25], [-4.07, 4.24, 18.26], [-1.09, 2.85, 18.27], [-3.51, 1.44, 18.28], [-4.58, 7.04, 18.27], [0.82, 7.23, 13.57], [3.8, 5.65, 13.6], [1.25, 4.46, 13.56], [4.33, 2.96, 13.6], [1.9, 1.73, 13.53], [2.27, 6.39, 15.93], [-0.22, 5.04, 15.86], [2.78, 3.61, 15.94], [0.38, 2.24, 15.91], [3.34, 0.84, 15.9], [3.73, 5.64, 18.28], [1.29, 4.26, 18.25], [4.29, 2.84, 18.29], [1.85, 1.47, 18.26], [0.78, 7.04, 18.28], [-3.05, 0.95, 0.32], [-4.36, 3.26, 0.27], [-0.37, 5.59, 0.32], [-1.66, 3.23, 0.3], [-3.03, 5.56, 0.3], [-0.35, 0.9, 0.3], [-1.7, 0.13, 2.5], [-3.03, 2.46, 2.49], [-4.38, 4.78, 2.5], [-0.34, 2.45, 2.49], [-1.69, 4.78, 2.5], [-4.38, 0.13, 2.5], [-4.38, 6.31, 4.68], [-1.69, 1.67, 4.69], [-3.03, 3.98, 4.69], [-4.39, 1.65, 4.68], [-0.34, 3.99, 4.69], [-1.69, 6.31, 4.68], [-3.02, 5.5, 6.86], [-0.35, 0.87, 6.86], [-1.69, 3.19, 6.91], [-3.05, 0.88, 6.86], [-4.39, 3.17, 6.87], [-0.34, 5.52, 6.9], [-1.66, 4.75, 9.12], [-4.41, 0.09, 9.08], [-0.34, 2.41, 9.1], [-0.36, 7.04, 9.1], [-3.04, 2.39, 9.11], [-4.32, 4.7, 9.06], [-0.29, 3.96, 11.32], [-2.86, 7.46, 11.44], [-4.48, 1.62, 11.32], [-2.88, 3.86, 11.38], [2.32, 0.95, 0.32], [1.01, 3.26, 0.28], [5.0, 5.59, 0.32], [3.71, 3.23, 0.3], [2.35, 5.56, 0.3], [5.02, 0.9, 0.3], [3.68, 0.13, 2.5], [2.35, 2.46, 2.49], [1.0, 4.78, 2.49], [5.04, 2.46, 2.49], [3.68, 4.78, 2.5], [0.99, 0.12, 2.49], [0.99, 6.31, 4.69], [3.68, 1.66, 4.69], [2.34, 3.99, 4.69], [1.0, 1.66, 4.68], [5.02, 3.98, 4.7], [3.68, 6.31, 4.69], [2.34, 5.52, 6.89], [5.01, 0.87, 6.9], [3.67, 3.19, 6.9], [2.34, 0.86, 6.87], [1.0, 3.18, 6.89], [5.03, 5.52, 6.88], [3.68, 4.74, 9.1], [0.99, 0.07, 8.96], [4.99, 2.42, 9.1], [5.02, 7.08, 9.03], [2.32, 2.37, 9.16], [1.03, 4.69, 9.07], [5.04, 3.99, 11.32], [3.68, 6.39, 11.28], [-1.45, 1.54, 11.39], [0.98, 6.2, 11.28], [3.63, 1.49, 11.41], [2.42, 3.87, 11.43], [-4.64, 6.04, 10.97]]}, "notes_on_the_results": {"doubts": ["For Si in place of Rh, with one Rh vacancy, at the interface: in this narrow cell it can travel through its periodic image, by a closed row of displaced atoms or by leaving a part of itself behind, which is no lone defect's route. Such forms, and the hops whose proposed paths do so, were set aside. ", "For Si in place of Rh, with one Rh vacancy, at the interface: at its highest point along [1-21] the two sides have sheared by 0.4 Å, which one defect couldn't do to a wide interface, so that barrier may depend on the cell's width.", "For Si in place of Rh, with one Rh vacancy, at the interface: the host can rebuild around it into a structure that is 0.93 eV lower in r²SCAN, at the relaxations' settings. That was set aside, so its forms here are only metastable, and a route through rebuilt ones might have a lower top.", "For Si in place of Rh, with one Rh vacancy, at the interface: its highest hop along [-101] moves 5 atoms at once, by 9.6 Å in all, in a cell only 8.1 Å wide, so its barrier may depend on that width.", "For Si in place of Rh, with one Rh vacancy, at the interface: its highest hop along [1-21] moves 4 atoms at once, by 6.1 Å in all, in a cell only 8.1 Å wide, so its barrier may depend on that width."]}, "run_times": ["search for forms and paths on the learned potential PET-MAD, 30 runs (107 to 124 atoms): 2 to 1,522 s each on 8 vCPUs (AMD EPYC, AMD EPYC 9755, Intel Xeon).", "search for forms and paths on the learned potential PET-MAD, 4 runs (123 to 125 atoms): 46 to 2,732 s each on 16 vCPUs (AMD EPYC, AMD EPYC 9755, Intel Xeon).", "force constants on the learned potential PET-MAD, from which DFT's optimiser starts, 27 runs (123 to 124 atoms): 34 to 336 s each on 8 vCPUs (AMD EPYC, AMD EPYC 9755, Intel Xeon).", "r²SCAN relaxations of forms, paths and saddles in the DFT code, 35 runs (123 to 124 atoms): 11 to 275 s each on one H100.", "r²SCAN single point, with a search for lower electronic states, in the DFT code, 21 runs (107 to 124 atoms): 34 to 60 s each on one H100.", "PBEsol stresses of the perfect crystal, for its lattice, in the DFT code (1 atoms): 6 s on 16 vCPUs (AMD EPYC).", "PBEsol single point, with a search for lower electronic states, in the DFT code, 6 runs (123 to 124 atoms): 24 to 27 s each on one H100.", "RPBE stresses of the perfect crystal, for its lattice, in the DFT code (1 atoms): 5 s on 16 vCPUs (AMD EPYC).", "RPBE single point, with a search for lower electronic states, in the DFT code, 6 runs (123 to 124 atoms): 26 to 39 s each on one H100.", "r²SCAN single point, with a search for lower electronic states, in the DFT code, 2 runs (108 to 124 atoms): 39 to 58 s each on one H200.", "PBEsol single point, with a search for lower electronic states, in the DFT code (124 atoms): 27 s on one H200.", "RPBE single point, with a search for lower electronic states, in the DFT code (124 atoms): 33 s on one H200.", "r²SCAN relaxations of forms, paths and saddles in the DFT code, 4 runs (107 to 108 atoms): 261 to 552 s each on 8 vCPUs (AMD EPYC, Intel Xeon).", "PBEsol single point, with a search for lower electronic states, in the DFT code, 4 runs (107 to 108 atoms): 139 to 1,572 s each on 8 vCPUs (AMD EPYC, AMD EPYC 9755, Intel Xeon).", "RPBE single point, with a search for lower electronic states, in the DFT code, 4 runs (107 to 108 atoms): 259 to 553 s each on 8 vCPUs (AMD EPYC, Intel Xeon)."]}